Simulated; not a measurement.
{"molecule": "CrCl3", "what": "The cross section and rate for the ionisation of chromium trichloride by electrons, with its polarisability, in the gas", "formula": "Cl3Cr", "about": "Each species is calculated as one molecule in vacuum, in its lowest form found. Molecules are chosen to fill series, and some have never been made.", "series": ["The ions of MCl3, in the gas", "The ions of CrX3, in the gas", "The ions of CrClₙ, in the gas"], "method": {"structure": "The lowest form found of the neutral, a quartet, from starts that the learned potential OrbMol-v2 proposed. It was relaxed in ωB97X-D3(BJ), in PySCF.", "cross_section": "The binary-encounter-Bethe (BEB) model of Kim and Rudd (Phys. Rev. A 50, 3954), a formula with no fitted constant, on the binding and kinetic energies of Hartree–Fock orbitals from PySCF 2.15.1. Those are in def2-TZVP. The level with the largest share (54%) of the orbital that ωB97X-D3(BJ)'s ion lacks is moved to ωB97M-V's vertical ionisation energy, as is any that lies above that, and the others keep Hartree–Fock's energies, which are often too deep. The rates depend strongly on those levels, so they're rougher than the peak. It's the total over all the ions that a collision gives, but leaves out excitation followed by autoionisation. Orbitals of like energies are listed together. Atoms beyond Ne have that basis uncontracted, and SBKJC core potentials, after Huo and Kim (Chem. Phys. Lett. 319, 576). Ionisation from those cores is left out.", "on_G₀W₀'s_levels": "The same sum, on ωB97X-D3(BJ)'s orbitals in that basis, with their binding energies from PySCF's G₀W₀ (density-fitted, by analytic continuation), and with no level moved. Each estimates a band of the photoelectron spectrum, without spin–orbit coupling, though beyond about 20 eV a real band often breaks up into satellites. Levels that DFT puts deeper than 40 eV only keep DFT's energies, and are marked so. A level's make-up is Löwdin's, in the free atoms' orbitals. Each spin has levels of its own, which only roughly stand for the ion's multiplets.", "dipole_and_polarisability": "ωB97M-V without its VV10 term, in PySCF, with all electrons in x2c-TZVPPall and diffuse functions. The polarisability is the electronic part alone, from the dipole in small static fields."}, "checks_against_measurements": ["On 1 measured peak cross section of a transition metal's compound, BEB on Hartree–Fock's levels is off by 0.30 Å² (2.0%), but that is too few to judge. BEB on G₀W₀'s levels is off by 9.7%.", "The rates, and the cross sections away from the peak, aren't checked.", "On 23 measured first photoelectron bands of transition metals' compounds (mostly closed shells), G₀W₀ is off by a mean of 0.25 eV (2.6%) and at most 0.7 eV, which passes the limit of 5% that was set beforehand. Their deeper levels aren't checked.", "On 16 measured polarisabilities (of hydrides, halides, three metallocenes and OsO4), ωB97M-V is off by a mean of 0.31 Å³ (3.6%), which passes the limit of 6% that was set beforehand, as do its trends. It had no case like this one, so this counts as unchecked."], "doubts": ["Some of these results are doubtful; see the notes after them."], "vertical_ionisation_energy_eV": {"ωB97M-V": 10.69, "PBE0-D3(BJ)": 10.44, "r²SCAN-D4": 9.88, "B2GP-PLYP-D3(BJ)": 10.98, "CCSD(T)": 10.32}, "Hartree–Fock_orbitals_[binding_eV,kinetic_eV,electrons]": [[12.6, 24.0, 2], [12.7, 35.0, 2, "moved to the ionisation energy"], [13.3, 23.1, 3], [13.7, 22.9, 5], [14.5, 39.4, 2], [14.6, 31.3, 2], [14.6, 35.3, 1], [15.4, 24.6, 1], [19.2, 139.6, 1], [20.2, 148.2, 2], [29.7, 16.5, 5], [30.1, 14.9, 1], [60.2, 84.0, 1], [62.4, 83.6, 2], [69.9, 85.5, 2], [71.5, 85.4, 1], [97.8, 45.9, 1], [105.0, 46.4, 1]], "BEB_cross_section_Å²": {"12 eV": 0.14, "15 eV": 1.17, "20 eV": 4.14, "30 eV": 7.98, "50 eV": 11.2, "70 eV": 11.8, "100 eV": 11.5, "200 eV": 9.16, "500 eV": 5.42, "1000 eV": 3.3}, "its_peak": {"eV": 74, "Å²": 11.8}, "BEB_rate_coefficient_for_Maxwellian_electrons_m³_per_s": {"kT = 2 eV": {"value": 1.7e-16, "with_the_methods'_highest_and_lowest_ionisation_energies": [1.6e-16, 2.2e-16]}, "kT = 3 eV": {"value": 1.8e-15, "with_the_methods'_highest_and_lowest_ionisation_energies": [1.7e-15, 2e-15]}, "kT = 5 eV": {"value": 1.4e-14, "with_the_methods'_highest_and_lowest_ionisation_energies": [1.3e-14, 1.5e-14]}, "kT = 10 eV": {"value": 7.8e-14, "with_the_methods'_highest_and_lowest_ionisation_energies": [7.7e-14, 8.2e-14]}}, "on_G₀W₀'s_levels": {"G₀W₀_levels_[binding_eV,kinetic_eV,electrons,make-up]": [[10.9, 77.0, 2, "72% Cl 3p, 25% Cr 3d"], [11.4, 104.0, 1, "59% Cr 3d, 30% Cl 3p"], [11.8, 24.5, 2, "100% Cl 3p"], [12.5, 25.8, 2, "91% Cl 3p"], [12.7, 23.2, 3, "97% Cl 3p"], [12.8, 27.3, 1, "93% Cl 3p"], [12.9, 23.7, 2, "94% Cl 3p"], [13.5, 38.2, 2, "80% Cl 3p"], [13.5, 64.2, 2, "57% Cl 3p, 40% Cr 3d"], [13.9, 87.8, 2, "61% Cr 3d, 36% Cl 3p"], [14.2, 25.8, 1, "88% Cl 3p"], [14.3, 57.6, 1, "63% Cl 3p, 28% Cr 3d"], [25.1, 16.6, 5, "93% Cl 3s"], [25.4, 15.1, 1, "84% Cl 3s"], [52.7, 83.2, 1, "100% Cr 3p", "DFT's"], [54.7, 82.8, 2, "99% Cr 3p", "DFT's"], [58.0, 84.2, 3, "99% Cr 3p", "DFT's"], [84.3, 45.5, 1, "99% Cr 3s", "DFT's"], [87.9, 45.9, 1, "99% Cr 3s", "DFT's"]], "BEB_cross_section_Å²": {"12 eV": 0.0938, "15 eV": 1.68, "20 eV": 4.9, "30 eV": 9.05, "50 eV": 12.4, "70 eV": 13.2, "100 eV": 12.9, "200 eV": 10.3, "500 eV": 6.13, "1000 eV": 3.74}, "its_peak": {"eV": 74, "Å²": 13.2}, "BEB_rate_coefficient_for_Maxwellian_electrons_m³_per_s": {"kT = 2 eV": 2.1e-16, "kT = 3 eV": 2.2e-15, "kT = 5 eV": 1.6e-14, "kT = 10 eV": 9e-14}, "agreement": "Its first level, at 10.89 eV, is 2% above ωB97M-V's vertical ionisation energy. Its peak is 12% above that on Hartree–Fock's levels, and its rate at kT = 3 eV is 23% above theirs."}, "in_ωB97M-V": {"dipole_moment_D": 0.81, "mean_polarisability_Å³": 11.6}, "atoms_in_ωB97X-D3(BJ)_Å": "Cr 0.000 0.000 0.000; Cl 0.553 -2.043 -0.091; Cl -1.827 0.608 -0.885; Cl 1.503 1.451 0.351", "notes_on_the_results": {"doubts": ["ωB97M-V is 0.37 eV from CCSD(T) for the vertical ionisation energy, so the main value is unsure.", "CCSD(T) is unsure, since its triples move it by 0.85 eV for the vertical ionisation energy.", "In ωB97M-V, CrCl3⁺ at the neutral's structure is a mixture of spins (⟨S²⟩ is 2.18, against 2.00 for a pure triplet), and no energy is corrected for that."]}, "run_times": ["ωB97X-D3(BJ) relaxations of a neutral species, with its vibrations, and its single points in four functionals and with spin–orbit coupling, and its ions at that structure, its Hartree–Fock orbitals and its dipole in small fields, in PySCF (4 atoms): 632 s on 4 vCPUs (AMD EPYC).", "ωB97X-D3(BJ) single points of a neutral and its cation, with the neutral's Hartree–Fock orbitals and G0W0 levels, in PySCF (4 atoms): 98 s on 4 vCPUs (AMD EPYC)."]}